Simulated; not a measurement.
{"material": "amorphous La₀.₈Al₀.₂O₁.₅ on GaN", "family": "amorphous insulators on GaN and silicon carbide", "design": {"channel": "GaN", "host": "La", "guest": "Al", "share": 0.2, "nitrogen": 0}, "what": "one periodic stack of amorphous La₀.₈Al₀.₂O₁.₅ and GaN(0001), with two interfaces", "formula": "Al8Ga120La32H18N120O69", "method": "Quenched from the melt with the learned potential PET-MAD, and partly relaxed in r²SCAN with the channel's inner planes held. The barriers use this stack's line-up, HSE06 edges for the channel, and dielectric-dependent PBE0 edges for the vibrating glass. The channel is two mirrored halves, whose backs are capped with hydrogen and face each other across a gap.", "check_against_measurements": {"summary": "Barriers for holes were compared with 18 photoemission values from three groups, mostly of simple oxides on GaN. A change of insulator within one group's values was 0.63 eV off, against 1.03 eV for predicting no change, but among the metal oxides alone it was hardly better than predicting no change. Barriers for electrons failed the same check (1.6 eV off, no better than no change), and oxynitrides, the interface's own dipole and the other properties are unchecked.", "properties": {"barrier for holes": {"bar": "missed, with an error in a change of 0.63 eV, where 0.5 was allowed and predicting no change gives 1.03", "least_change_taken_as_resolved": "0.65 eV"}}, "failed": {"barrier for electrons": "an error in a change of 1.63 eV, against a bar of 0.50 and 1.60 for predicting no change"}}, "known_limit": "Against 12 measured cases on GaN and SiC, ten of this method's conduction edges were within about 0.8 eV, as often high as low. MgO's was about 3 eV too low, and that of an oxide of Al and Ti 1.5 eV too high. So a change in the barrier for electrons between insulators was no better than predicting none.", "caveats": ["By our own rule, a cell is partly crystallised if its cations' strongest Bragg peak is over half a perfect crystal's. Glassy ones have 0.15 to 0.4 of it, and some lie between.", "The hybrid's gaps of these glasses can miss those of real films by about 2 eV either way. Silica's is 9.9 eV against a measured 8.9 (Afanas'ev and Stesmans, 2000), and MgO's barriers on GaN are 2.3 eV for holes and 0.1 for electrons, against a measured 1.2 and 2.8 (Supardan and colleagues, 2019)."], "against_photoemission": "This very pair wasn't compared. In the check's La₂O₃ on GaN, the barrier for holes is 0.97 eV below one group's measured value. This design may miss by another amount.", "quench_ps": 13.8, "partly_crystallised": false, "strongest_bragg_peak_of_the_cations": 0.374, "barriers_ev": {"electrons": 1.58, "holes": 0.754}, "r2scan_gap_at_one_k_point_ev": 2.393, "largest_force_left_ev_angstrom": 0.351, "structure_from_learned_potential": {"lattice_angstrom": [[9.567, 5.524, 0.0], [-9.567, 5.524, 0.0], [0.0, 0.0, 47.025]], "sites_fractional": [["Ga", 0.9965, 0.4907, 0.5986], ["Ga", 0.169, 0.8334, 0.5981], ["Ga", 0.0028, 0.996, 0.5933], ["Ga", 0.1627, 0.3283, 0.5988], ["Ga", 0.3368, 0.6639, 0.5887], ["Ga", 0.3305, 0.171, 0.5973], ["Ga", 0.508, 0.4985, 0.5962], ["Ga", 0.6758, 0.8279, 0.5951], ["Ga", 0.4987, 0.9919, 0.5957], ["Ga", 0.6573, 0.3212, 0.5981], ["Ga", 0.8405, 0.663, 0.595], ["Ga", 0.8306, 0.1608, 0.5988], ["N", 0.1673, 0.6638, 0.5846], ["N", 0.333, 0.0005, 0.5842], ["N", 0.1661, 0.1678, 0.5822], ["N", 0.3352, 0.4949, 0.5841], ["N", 0.5065, 0.8281, 0.5819], ["N", 0.499, 0.3306, 0.5825], ["N", 0.6727, 0.6623, 0.5817], ["N", 0.8349, 0.9985, 0.5826], ["N", 0.6649, 0.1588, 0.5833], ["N", 0.8302, 0.4903, 0.5841], ["N", 0.0048, 0.8281, 0.5815], ["N", 0.9978, 0.3277, 0.5838], ["Ga", 0.1642, 0.6663, 0.5412], ["Ga", 0.3329, 0.0007, 0.542], ["Ga", 0.1674, 0.1675, 0.5412], ["Ga", 0.3332, 0.4965, 0.541], ["Ga", 0.5027, 0.8348, 0.54], ["Ga", 0.5002, 0.3324, 0.5414], ["Ga", 0.6675, 0.666, 0.5407], ["Ga", 0.8336, 0.001, 0.5412], ["Ga", 0.6674, 0.1664, 0.5418], ["Ga", 0.8323, 0.4978, 0.542], ["Ga", 0.0005, 0.8325, 0.5406], ["Ga", 0.9995, 0.332, 0.5422], ["N", 0.0, 0.5, 0.5278], ["N", 0.1667, 0.8333, 0.5278], ["N", 0.0, 0.0, 0.5278], ["N", 0.1667, 0.3333, 0.5278], ["N", 0.3333, 0.6667, 0.5278], ["N", 0.3333, 0.1667, 0.5278], ["N", 0.5, 0.5, 0.5278], ["N", 0.6667, 0.8333, 0.5278], ["N", 0.5, 0.0, 0.5278], ["N", 0.6667, 0.3333, 0.5278], ["N", 0.8333, 0.6667, 0.5278], ["N", 0.8333, 0.1667, 0.5278], ["Ga", 0.0, 0.5, 0.4862], ["Ga", 0.1667, 0.8333, 0.4862], ["Ga", 0.0, 0.0, 0.4862], ["Ga", 0.1667, 0.3333, 0.4862], ["Ga", 0.3333, 0.6667, 0.4862], ["Ga", 0.3333, 0.1667, 0.4862], ["Ga", 0.5, 0.5, 0.4862], ["Ga", 0.6667, 0.8333, 0.4862], ["Ga", 0.5, 0.0, 0.4862], ["Ga", 0.6667, 0.3333, 0.4862], ["Ga", 0.8333, 0.6667, 0.4862], ["Ga", 0.8333, 0.1667, 0.4862], ["N", 0.1667, 0.6667, 0.4726], ["N", 0.3333, 1.0, 0.4726], ["N", 0.1667, 0.1667, 0.4726], ["N", 0.3333, 0.5, 0.4726], ["N", 0.5, 0.8333, 0.4726], ["N", 0.5, 0.3333, 0.4726], ["N", 0.6667, 0.6667, 0.4726], ["N", 0.8333, 1.0, 0.4726], ["N", 0.6667, 0.1667, 0.4726], ["N", 0.8333, 0.5, 0.4726], ["N", 0.0, 0.8333, 0.4726], ["N", 1.0, 0.3333, 0.4726], ["Ga", 0.1667, 0.6667, 0.431], ["Ga", 0.3333, 1.0, 0.431], ["Ga", 0.1667, 0.1667, 0.431], ["Ga", 0.3333, 0.5, 0.431], ["Ga", 0.5, 0.8333, 0.431], ["Ga", 0.5, 0.3333, 0.431], ["Ga", 0.6667, 0.6667, 0.431], ["Ga", 0.8333, 1.0, 0.431], ["Ga", 0.6667, 0.1667, 0.431], ["Ga", 0.8333, 0.5, 0.431], ["Ga", 0.0, 0.8333, 0.431], ["Ga", 1.0, 0.3333, 0.431], ["N", 0.0, 0.5, 0.4174], ["N", 0.1667, 0.8333, 0.4174], ["N", 0.0, 0.0, 0.4174], ["N", 0.1667, 0.3333, 0.4174], ["N", 0.3333, 0.6667, 0.4174], ["N", 0.3333, 0.1667, 0.4174], ["N", 0.5, 0.5, 0.4174], ["N", 0.6667, 0.8333, 0.4174], ["N", 0.5, 0.0, 0.4174], ["N", 0.6667, 0.3333, 0.4174], ["N", 0.8333, 0.6667, 0.4174], ["N", 0.8333, 0.1667, 0.4174], ["Ga", 0.0, 0.5, 0.3757], ["Ga", 0.1667, 0.8333, 0.3757], ["Ga", 0.0, 0.0, 0.3757], ["Ga", 0.1667, 0.3333, 0.3757], ["Ga", 0.3333, 0.6667, 0.3757], ["Ga", 0.3333, 0.1667, 0.3757], ["Ga", 0.5, 0.5, 0.3757], ["Ga", 0.6667, 0.8333, 0.3757], ["Ga", 0.5, 0.0, 0.3757], ["Ga", 0.6667, 0.3333, 0.3757], ["Ga", 0.8333, 0.6667, 0.3757], ["Ga", 0.8333, 0.1667, 0.3757], ["N", 0.1667, 0.6667, 0.3621], ["N", 0.3333, 1.0, 0.3621], ["N", 0.1667, 0.1667, 0.3621], ["N", 0.3333, 0.5, 0.3621], ["N", 0.5, 0.8333, 0.3621], ["N", 0.5, 0.3333, 0.3621], ["N", 0.6667, 0.6667, 0.3621], ["N", 0.8333, 1.0, 0.3621], ["N", 0.6667, 0.1667, 0.3621], ["N", 0.8333, 0.5, 0.3621], ["N", 0.0, 0.8333, 0.3621], ["N", 1.0, 0.3333, 0.3621], ["H", 0.3333, 1.0, 0.3404], ["H", 0.1667, 0.1667, 0.3404], ["H", 0.3333, 0.5, 0.3404], ["H", 0.5, 0.8333, 0.3404], ["H", 0.6667, 0.6667, 0.3404], ["H", 0.6667, 0.1667, 0.3404], ["H", 0.8333, 0.5, 0.3404], ["H", 0.0, 0.8333, 0.3404], ["H", 1.0, 0.3333, 0.3404], ["Ga", 0.0003, 0.5065, 0.0001], ["Ga", 0.1732, 0.8338, 0.9994], ["Ga", 0.987, 0.9833, 0.9986], ["Ga", 0.1641, 0.3331, 0.9976], ["Ga", 0.326, 0.6575, 0.0001], ["Ga", 0.3375, 0.1688, 0.9983], ["Ga", 0.4988, 0.4999, 0.997], ["Ga", 0.6602, 0.8387, 0.0015], ["Ga", 0.5005, 0.9996, 0.0106], ["Ga", 0.6689, 0.3282, 0.9996], ["Ga", 0.8315, 0.6643, 0.0082], ["Ga", 0.8354, 0.1592, 0.9984], ["N", 0.1667, 0.6673, 0.0145], ["N", 0.3339, 0.0035, 0.0146], ["N", 0.1607, 0.1593, 0.0105], ["N", 0.333, 0.4947, 0.0131], ["N", 0.4898, 0.8267, 0.016], ["N", 0.5034, 0.3355, 0.0125], ["N", 0.6645, 0.6687, 0.0126], ["N", 0.8322, 0.9956, 0.0148], ["N", 0.6715, 0.1641, 0.0145], ["N", 0.8294, 0.4963, 0.0148], ["N", 0.0033, 0.8284, 0.0143], ["N", 0.9984, 0.335, 0.0124], ["Ga", 0.1669, 0.6668, 0.0554], ["Ga", 0.3308, 0.0007, 0.0565], ["Ga", 0.1657, 0.1662, 0.0537], ["Ga", 0.333, 0.4985, 0.0546], ["Ga", 0.4982, 0.83, 0.0571], ["Ga", 0.5004, 0.334, 0.0543], ["Ga", 0.6639, 0.6662, 0.0557], ["Ga", 0.8341, 0.0003, 0.0555], ["Ga", 0.6705, 0.1691, 0.0564], ["Ga", 0.8334, 0.4979, 0.0564], ["Ga", 0.0024, 0.835, 0.0561], ["Ga", 0.0006, 0.3338, 0.0543], ["N", 0.0, 0.5, 0.0688], ["N", 0.1667, 0.8333, 0.0688], ["N", 0.0, 0.0, 0.0688], ["N", 0.1667, 0.3333, 0.0688], ["N", 0.3333, 0.6667, 0.0688], ["N", 0.3333, 0.1667, 0.0688], ["N", 0.5, 0.5, 0.0688], ["N", 0.6667, 0.8333, 0.0688], ["N", 0.5, 0.0, 0.0688], ["N", 0.6667, 0.3333, 0.0688], ["N", 0.8333, 0.6667, 0.0688], ["N", 0.8333, 0.1667, 0.0688], ["Ga", 0.0, 0.5, 0.1105], ["Ga", 0.1667, 0.8333, 0.1105], ["Ga", 0.0, 0.0, 0.1105], ["Ga", 0.1667, 0.3333, 0.1105], ["Ga", 0.3333, 0.6667, 0.1105], ["Ga", 0.3333, 0.1667, 0.1105], ["Ga", 0.5, 0.5, 0.1105], ["Ga", 0.6667, 0.8333, 0.1105], ["Ga", 0.5, 0.0, 0.1105], ["Ga", 0.6667, 0.3333, 0.1105], ["Ga", 0.8333, 0.6667, 0.1105], ["Ga", 0.8333, 0.1667, 0.1105], ["N", 0.1667, 0.6667, 0.1241], ["N", 0.3333, 1.0, 0.1241], ["N", 0.1667, 0.1667, 0.1241], ["N", 0.3333, 0.5, 0.1241], ["N", 0.5, 0.8333, 0.1241], ["N", 0.5, 0.3333, 0.1241], ["N", 0.6667, 0.6667, 0.1241], ["N", 0.8333, 1.0, 0.1241], ["N", 0.6667, 0.1667, 0.1241], ["N", 0.8333, 0.5, 0.1241], ["N", 0.0, 0.8333, 0.1241], ["N", 1.0, 0.3333, 0.1241], ["Ga", 0.1667, 0.6667, 0.1657], ["Ga", 0.3333, 1.0, 0.1657], ["Ga", 0.1667, 0.1667, 0.1657], ["Ga", 0.3333, 0.5, 0.1657], ["Ga", 0.5, 0.8333, 0.1657], ["Ga", 0.5, 0.3333, 0.1657], ["Ga", 0.6667, 0.6667, 0.1657], ["Ga", 0.8333, 1.0, 0.1657], ["Ga", 0.6667, 0.1667, 0.1657], ["Ga", 0.8333, 0.5, 0.1657], ["Ga", 0.0, 0.8333, 0.1657], ["Ga", 1.0, 0.3333, 0.1657], ["N", 0.0, 0.5, 0.1793], ["N", 0.1667, 0.8333, 0.1793], ["N", 0.0, 0.0, 0.1793], ["N", 0.1667, 0.3333, 0.1793], ["N", 0.3333, 0.6667, 0.1793], ["N", 0.3333, 0.1667, 0.1793], ["N", 0.5, 0.5, 0.1793], ["N", 0.6667, 0.8333, 0.1793], ["N", 0.5, 0.0, 0.1793], ["N", 0.6667, 0.3333, 0.1793], ["N", 0.8333, 0.6667, 0.1793], ["N", 0.8333, 0.1667, 0.1793], ["Ga", 0.0, 0.5, 0.2209], ["Ga", 0.1667, 0.8333, 0.2209], ["Ga", 0.0, 0.0, 0.2209], ["Ga", 0.1667, 0.3333, 0.2209], ["Ga", 0.3333, 0.6667, 0.2209], ["Ga", 0.3333, 0.1667, 0.2209], ["Ga", 0.5, 0.5, 0.2209], ["Ga", 0.6667, 0.8333, 0.2209], ["Ga", 0.5, 0.0, 0.2209], ["Ga", 0.6667, 0.3333, 0.2209], ["Ga", 0.8333, 0.6667, 0.2209], ["Ga", 0.8333, 0.1667, 0.2209], ["N", 0.1667, 0.6667, 0.2345], ["N", 0.3333, 1.0, 0.2345], ["N", 0.1667, 0.1667, 0.2345], ["N", 0.3333, 0.5, 0.2345], ["N", 0.5, 0.8333, 0.2345], ["N", 0.5, 0.3333, 0.2345], ["N", 0.6667, 0.6667, 0.2345], ["N", 0.8333, 1.0, 0.2345], ["N", 0.6667, 0.1667, 0.2345], ["N", 0.8333, 0.5, 0.2345], ["N", 0.0, 0.8333, 0.2345], ["N", 1.0, 0.3333, 0.2345], ["H", 0.3333, 1.0, 0.2562], ["H", 0.1667, 0.1667, 0.2562], ["H", 0.3333, 0.5, 0.2562], ["H", 0.5, 0.8333, 0.2562], ["H", 0.6667, 0.6667, 0.2562], ["H", 0.6667, 0.1667, 0.2562], ["H", 0.8333, 0.5, 0.2562], ["H", 0.0, 0.8333, 0.2562], ["H", 1.0, 0.3333, 0.2562], ["La", 0.9869, 0.1154, 0.664], ["La", 0.5111, 0.4809, 0.7785], ["O", 0.3727, 0.0107, 0.793], ["O", 0.3191, 0.6529, 0.9615], ["O", 0.6102, 0.0536, 0.7427], ["O", 0.3232, 0.1928, 0.636], ["La", 0.9157, 0.8968, 0.7299], ["O", 0.5689, 0.277, 0.8698], ["O", 0.1206, 0.4249, 0.8337], ["O", 0.724, 0.9279, 0.821], ["Al", 0.2857, 0.8837, 0.8204], ["O", 0.8615, 0.2557, 0.716], ["O", 0.0128, 0.9785, 0.6314], ["La", 0.0904, 0.3215, 0.7361], ["O", 0.0994, 0.9527, 0.9029], ["La", 0.9406, 0.3416, 0.9369], ["O", 0.2846, 0.8498, 0.6985], ["O", 0.1483, 0.2553, 0.6965], ["O", 0.3953, 0.2006, 0.6974], ["La", 0.1447, 0.0626, 0.7926], ["La", 0.5839, 0.8813, 0.6639], ["O", 0.4089, 0.8306, 0.829], ["La", 0.7525, 0.3183, 0.7552], ["La", 0.0497, 0.5392, 0.8695], ["La", 0.0917, 0.6866, 0.735], ["O", 0.2414, 0.9847, 0.8427], ["O", 0.4573, 0.9262, 0.6326], ["La", 0.386, 0.0569, 0.6605], ["O", 0.1348, 0.9228, 0.7504], ["O", 0.2089, 0.8592, 0.9613], ["O", 0.9535, 0.586, 0.6916], ["O", 0.7345, 0.1261, 0.8648], ["O", 0.7149, 0.6547, 0.6853], ["La", 0.2515, 0.3384, 0.8576], ["O", 0.8563, 0.6836, 0.6352], ["O", 0.4027, 0.6504, 0.6756], ["O", 0.6989, 0.1659, 0.7957], ["O", 0.1214, 0.3941, 0.8964], ["Al", 0.7442, 0.798, 0.8032], ["O", 0.5167, 0.5171, 0.9579], ["O", 0.4778, 0.985, 0.8993], ["O", 0.3203, 0.2606, 0.9036], ["O", 0.377, 0.3052, 0.8133], ["La", 0.3385, 0.064, 0.8864], ["Al", 0.7149, 0.0871, 0.7127], ["O", 0.4432, 0.5398, 0.8728], ["La", 0.5682, 0.3635, 0.9325], ["O", 0.7385, 0.595, 0.9178], ["La", 0.8897, 0.6089, 0.8084], ["La", 0.4159, 0.6505, 0.7258], ["O", 0.5112, 0.7577, 0.9136], ["O", 0.5422, 0.5175, 0.635], ["O", 0.1538, 0.8284, 0.6384], ["La", 0.5747, 0.8758, 0.8686], ["La", 0.3307, 0.5217, 0.9239], ["O", 0.8573, 0.1459, 0.9607], ["La", 0.5582, 0.9238, 0.7855], ["Al", 0.7341, 0.2842, 0.8712], ["O", 0.2986, 0.4772, 0.7658], ["La", 0.1762, 0.6398, 0.6673], ["O", 0.1333, 0.7237, 0.8143], ["La", 0.351, 0.38, 0.6669], ["Al", 0.6951, 0.6586, 0.6488], ["O", 0.3386, 0.7666, 0.7592], ["La", 0.7234, 0.7882, 0.933], ["La", 0.974, 0.9052, 0.8595], ["O", 0.7705, 0.9706, 0.7021], ["O", 0.6382, 0.7568, 0.7716], ["La", 0.025, 0.7271, 0.9317], ["O", 0.3544, 0.1797, 0.9594], ["O", 0.1621, 0.3298, 0.6378], ["O", 0.8591, 0.6616, 0.7384], ["O", 0.995, 0.4847, 0.6374], ["O", 0.625, 0.8659, 0.9652], ["O", 0.1651, 0.339, 0.9582], ["La", 0.6628, 0.5677, 0.8689], ["O", 0.0587, 0.1239, 0.8361], ["O", 0.6087, 0.0912, 0.685], ["La", 0.432, 0.8737, 0.9425], ["O", 0.8362, 0.3912, 0.899], ["O", 0.6942, 0.8077, 0.6342], ["O", 0.1721, 0.6945, 0.9051], ["O", 0.8304, 0.3803, 0.8404], ["La", 0.883, 0.192, 0.8254], ["La", 0.7961, 0.3313, 0.6658], ["O", 0.4968, 0.2593, 0.7529], ["O", 0.1809, 0.5486, 0.7145], ["O", 0.9546, 0.9202, 0.961], ["O", 0.4691, 0.469, 0.7234], ["O", 0.0139, 0.108, 0.762], ["O", 0.6722, 0.6318, 0.8197], ["O", 0.8188, 0.1448, 0.6382], ["O", 0.7581, 0.8222, 0.8817], ["O", 0.9895, 0.5403, 0.9624], ["O", 0.9983, 0.4891, 0.7706], ["Al", 0.0056, 0.8378, 0.6505], ["O", 0.0048, 0.9031, 0.6847], ["La", 0.5381, 0.2254, 0.8171], ["La", 0.2185, 0.5817, 0.7966], ["La", 0.3685, 0.0147, 0.7365], ["O", 0.6857, 0.4217, 0.7909], ["O", 0.912, 0.669, 0.8573], ["O", 0.6857, 0.4005, 0.7093], ["La", 0.1451, 0.1301, 0.9389], ["Al", 0.5093, 0.3363, 0.7193], ["Al", 0.7998, 0.5832, 0.7045], ["O", 0.6907, 0.3124, 0.9617], ["O", 0.925, 0.8481, 0.8034], ["O", 0.6222, 0.2782, 0.636]]}, "structure_after_r2scan": {"lattice_angstrom": [[9.567, 5.524, 0.0], [-9.567, 5.524, 0.0], [0.0, 0.0, 47.025]], "sites_fractional": [["Ga", 0.9986, 0.4973, 0.5994], ["Ga", 0.167, 0.8407, 0.599], ["Ga", 0.0003, 0.9993, 0.5947], ["Ga", 0.1626, 0.3324, 0.5987], ["Ga", 0.3362, 0.6681, 0.5894], ["Ga", 0.3301, 0.1765, 0.5979], ["Ga", 0.5068, 0.5025, 0.5958], ["Ga", 0.6729, 0.8338, 0.5939], ["Ga", 0.4964, 0.9974, 0.5967], ["Ga", 0.6596, 0.3283, 0.5982], ["Ga", 0.8391, 0.6684, 0.5957], ["Ga", 0.8299, 0.1652, 0.5994], ["N", 0.1677, 0.6705, 0.5849], ["N", 0.3318, 0.0054, 0.5843], ["N", 0.1643, 0.17, 0.5825], ["N", 0.3345, 0.4991, 0.5836], ["N", 0.5037, 0.8341, 0.5819], ["N", 0.4995, 0.3348, 0.5825], ["N", 0.672, 0.667, 0.5815], ["N", 0.835, 0.0039, 0.5824], ["N", 0.664, 0.1634, 0.5837], ["N", 0.8322, 0.497, 0.5844], ["N", 0.0031, 0.8329, 0.5819], ["N", 0.9973, 0.3329, 0.5841], ["Ga", 0.164, 0.6671, 0.5417], ["Ga", 0.3327, 0.0013, 0.5424], ["Ga", 0.1669, 0.1675, 0.5416], ["Ga", 0.3331, 0.4972, 0.5412], ["Ga", 0.5022, 0.8355, 0.5403], ["Ga", 0.5002, 0.3327, 0.5416], ["Ga", 0.6677, 0.6663, 0.5408], ["Ga", 0.8345, 0.0022, 0.5414], ["Ga", 0.6672, 0.1667, 0.5423], ["Ga", 0.8326, 0.4988, 0.5425], ["Ga", 0.0004, 0.8332, 0.5411], ["Ga", 0.9991, 0.3326, 0.5426], ["N", 0.0, 0.5, 0.5278], ["N", 0.1667, 0.8333, 0.5278], ["N", 0.0, 0.0, 0.5278], ["N", 0.1667, 0.3333, 0.5278], ["N", 0.3333, 0.6667, 0.5278], ["N", 0.3333, 0.1667, 0.5278], ["N", 0.5, 0.5, 0.5278], ["N", 0.6667, 0.8333, 0.5278], ["N", 0.5, 0.0, 0.5278], ["N", 0.6667, 0.3333, 0.5278], ["N", 0.8333, 0.6667, 0.5278], ["N", 0.8333, 0.1667, 0.5278], ["Ga", 0.0, 0.5, 0.4862], ["Ga", 0.1667, 0.8333, 0.4862], ["Ga", 0.0, 0.0, 0.4862], ["Ga", 0.1667, 0.3333, 0.4862], ["Ga", 0.3333, 0.6667, 0.4862], ["Ga", 0.3333, 0.1667, 0.4862], ["Ga", 0.5, 0.5, 0.4862], ["Ga", 0.6667, 0.8333, 0.4862], ["Ga", 0.5, 0.0, 0.4862], ["Ga", 0.6667, 0.3333, 0.4862], ["Ga", 0.8333, 0.6667, 0.4862], ["Ga", 0.8333, 0.1667, 0.4862], ["N", 0.1667, 0.6667, 0.4726], ["N", 0.3333, 1.0, 0.4726], ["N", 0.1667, 0.1667, 0.4726], ["N", 0.3333, 0.5, 0.4726], ["N", 0.5, 0.8333, 0.4726], ["N", 0.5, 0.3333, 0.4726], ["N", 0.6667, 0.6667, 0.4726], ["N", 0.8333, 1.0, 0.4726], ["N", 0.6667, 0.1667, 0.4726], ["N", 0.8333, 0.5, 0.4726], ["N", 0.0, 0.8333, 0.4726], ["N", 1.0, 0.3333, 0.4726], ["Ga", 0.1667, 0.6667, 0.431], ["Ga", 0.3333, 1.0, 0.431], ["Ga", 0.1667, 0.1667, 0.431], ["Ga", 0.3333, 0.5, 0.431], ["Ga", 0.5, 0.8333, 0.431], ["Ga", 0.5, 0.3333, 0.431], ["Ga", 0.6667, 0.6667, 0.431], ["Ga", 0.8333, 1.0, 0.431], ["Ga", 0.6667, 0.1667, 0.431], ["Ga", 0.8333, 0.5, 0.431], ["Ga", 0.0, 0.8333, 0.431], ["Ga", 1.0, 0.3333, 0.431], ["N", 0.0, 0.5, 0.4174], ["N", 0.1667, 0.8333, 0.4174], ["N", 0.0, 0.0, 0.4174], ["N", 0.1667, 0.3333, 0.4174], ["N", 0.3333, 0.6667, 0.4174], ["N", 0.3333, 0.1667, 0.4174], ["N", 0.5, 0.5, 0.4174], ["N", 0.6667, 0.8333, 0.4174], ["N", 0.5, 0.0, 0.4174], ["N", 0.6667, 0.3333, 0.4174], ["N", 0.8333, 0.6667, 0.4174], ["N", 0.8333, 0.1667, 0.4174], ["Ga", 0.0, 0.5, 0.3757], ["Ga", 0.1667, 0.8333, 0.3757], ["Ga", 0.0, 0.0, 0.3757], ["Ga", 0.1667, 0.3333, 0.3757], ["Ga", 0.3333, 0.6667, 0.3757], ["Ga", 0.3333, 0.1667, 0.3757], ["Ga", 0.5, 0.5, 0.3757], ["Ga", 0.6667, 0.8333, 0.3757], ["Ga", 0.5, 0.0, 0.3757], ["Ga", 0.6667, 0.3333, 0.3757], ["Ga", 0.8333, 0.6667, 0.3757], ["Ga", 0.8333, 0.1667, 0.3757], ["N", 0.1667, 0.6667, 0.3621], ["N", 0.3333, 1.0, 0.3621], ["N", 0.1667, 0.1667, 0.3621], ["N", 0.3333, 0.5, 0.3621], ["N", 0.5, 0.8333, 0.3621], ["N", 0.5, 0.3333, 0.3621], ["N", 0.6667, 0.6667, 0.3621], ["N", 0.8333, 1.0, 0.3621], ["N", 0.6667, 0.1667, 0.3621], ["N", 0.8333, 0.5, 0.3621], ["N", 0.0, 0.8333, 0.3621], ["N", 1.0, 0.3333, 0.3621], ["H", 0.3333, 1.0, 0.3404], ["H", 0.1667, 0.1667, 0.3404], ["H", 0.3333, 0.5, 0.3404], ["H", 0.5, 0.8333, 0.3404], ["H", 0.6667, 0.6667, 0.3404], ["H", 0.6667, 0.1667, 0.3404], ["H", 0.8333, 0.5, 0.3404], ["H", 0.0, 0.8333, 0.3404], ["H", 1.0, 0.3333, 0.3404], ["Ga", 0.9994, 0.5091, 0.9989], ["Ga", 0.1697, 0.8331, 0.9994], ["Ga", 0.9888, 0.9849, 0.9994], ["Ga", 0.1645, 0.339, 0.9974], ["Ga", 0.3269, 0.6617, 0.0004], ["Ga", 0.3424, 0.1664, 0.9975], ["Ga", 0.4956, 0.4968, 0.9979], ["Ga", 0.6552, 0.8421, 0.002], ["Ga", 0.5112, 0.9942, 0.0058], ["Ga", 0.6696, 0.3296, 0.9985], ["Ga", 0.8307, 0.6662, 0.007], ["Ga", 0.8358, 0.158, 0.995], ["N", 0.1647, 0.6673, 0.0144], ["N", 0.3415, 0.0009, 0.013], ["N", 0.1642, 0.1621, 0.0097], ["N", 0.3317, 0.4966, 0.0135], ["N", 0.4872, 0.8212, 0.0182], ["N", 0.5038, 0.3344, 0.0128], ["N", 0.6631, 0.671, 0.0119], ["N", 0.8329, 0.9981, 0.0143], ["N", 0.6747, 0.1661, 0.0131], ["N", 0.829, 0.4985, 0.0144], ["N", 0.0019, 0.8294, 0.0149], ["N", 0.9961, 0.3354, 0.0115], ["Ga", 0.1666, 0.6667, 0.0551], ["Ga", 0.3339, 0.0006, 0.055], ["Ga", 0.1667, 0.167, 0.0532], ["Ga", 0.3326, 0.4993, 0.0546], ["Ga", 0.4977, 0.8309, 0.0578], ["Ga", 0.5006, 0.3336, 0.0542], ["Ga", 0.6639, 0.6669, 0.0552], ["Ga", 0.8341, 0.0014, 0.0551], ["Ga", 0.6698, 0.1681, 0.055], ["Ga", 0.8333, 0.4981, 0.0558], ["Ga", 0.002, 0.8346, 0.0561], ["Ga", 0.9994, 0.3335, 0.0535], ["N", 0.0, 0.5, 0.0688], ["N", 0.1667, 0.8333, 0.0688], ["N", 0.0, 0.0, 0.0688], ["N", 0.1667, 0.3333, 0.0688], ["N", 0.3333, 0.6667, 0.0688], ["N", 0.3333, 0.1667, 0.0688], ["N", 0.5, 0.5, 0.0688], ["N", 0.6667, 0.8333, 0.0688], ["N", 0.5, 0.0, 0.0688], ["N", 0.6667, 0.3333, 0.0688], ["N", 0.8333, 0.6667, 0.0688], ["N", 0.8333, 0.1667, 0.0688], ["Ga", 0.0, 0.5, 0.1105], ["Ga", 0.1667, 0.8333, 0.1105], ["Ga", 0.0, 0.0, 0.1105], ["Ga", 0.1667, 0.3333, 0.1105], ["Ga", 0.3333, 0.6667, 0.1105], ["Ga", 0.3333, 0.1667, 0.1105], ["Ga", 0.5, 0.5, 0.1105], ["Ga", 0.6667, 0.8333, 0.1105], ["Ga", 0.5, 0.0, 0.1105], ["Ga", 0.6667, 0.3333, 0.1105], ["Ga", 0.8333, 0.6667, 0.1105], ["Ga", 0.8333, 0.1667, 0.1105], ["N", 0.1667, 0.6667, 0.1241], ["N", 0.3333, 1.0, 0.1241], ["N", 0.1667, 0.1667, 0.1241], ["N", 0.3333, 0.5, 0.1241], ["N", 0.5, 0.8333, 0.1241], ["N", 0.5, 0.3333, 0.1241], ["N", 0.6667, 0.6667, 0.1241], ["N", 0.8333, 1.0, 0.1241], ["N", 0.6667, 0.1667, 0.1241], ["N", 0.8333, 0.5, 0.1241], ["N", 0.0, 0.8333, 0.1241], ["N", 1.0, 0.3333, 0.1241], ["Ga", 0.1667, 0.6667, 0.1657], ["Ga", 0.3333, 1.0, 0.1657], ["Ga", 0.1667, 0.1667, 0.1657], ["Ga", 0.3333, 0.5, 0.1657], ["Ga", 0.5, 0.8333, 0.1657], ["Ga", 0.5, 0.3333, 0.1657], ["Ga", 0.6667, 0.6667, 0.1657], ["Ga", 0.8333, 1.0, 0.1657], ["Ga", 0.6667, 0.1667, 0.1657], ["Ga", 0.8333, 0.5, 0.1657], ["Ga", 0.0, 0.8333, 0.1657], ["Ga", 1.0, 0.3333, 0.1657], ["N", 0.0, 0.5, 0.1793], ["N", 0.1667, 0.8333, 0.1793], ["N", 0.0, 0.0, 0.1793], ["N", 0.1667, 0.3333, 0.1793], ["N", 0.3333, 0.6667, 0.1793], ["N", 0.3333, 0.1667, 0.1793], ["N", 0.5, 0.5, 0.1793], ["N", 0.6667, 0.8333, 0.1793], ["N", 0.5, 0.0, 0.1793], ["N", 0.6667, 0.3333, 0.1793], ["N", 0.8333, 0.6667, 0.1793], ["N", 0.8333, 0.1667, 0.1793], ["Ga", 0.0, 0.5, 0.2209], ["Ga", 0.1667, 0.8333, 0.2209], ["Ga", 0.0, 0.0, 0.2209], ["Ga", 0.1667, 0.3333, 0.2209], ["Ga", 0.3333, 0.6667, 0.2209], ["Ga", 0.3333, 0.1667, 0.2209], ["Ga", 0.5, 0.5, 0.2209], ["Ga", 0.6667, 0.8333, 0.2209], ["Ga", 0.5, 0.0, 0.2209], ["Ga", 0.6667, 0.3333, 0.2209], ["Ga", 0.8333, 0.6667, 0.2209], ["Ga", 0.8333, 0.1667, 0.2209], ["N", 0.1667, 0.6667, 0.2345], ["N", 0.3333, 1.0, 0.2345], ["N", 0.1667, 0.1667, 0.2345], ["N", 0.3333, 0.5, 0.2345], ["N", 0.5, 0.8333, 0.2345], ["N", 0.5, 0.3333, 0.2345], ["N", 0.6667, 0.6667, 0.2345], ["N", 0.8333, 1.0, 0.2345], ["N", 0.6667, 0.1667, 0.2345], ["N", 0.8333, 0.5, 0.2345], ["N", 0.0, 0.8333, 0.2345], ["N", 1.0, 0.3333, 0.2345], ["H", 0.3333, 1.0, 0.2562], ["H", 0.1667, 0.1667, 0.2562], ["H", 0.3333, 0.5, 0.2562], ["H", 0.5, 0.8333, 0.2562], ["H", 0.6667, 0.6667, 0.2562], ["H", 0.6667, 0.1667, 0.2562], ["H", 0.8333, 0.5, 0.2562], ["H", 0.0, 0.8333, 0.2562], ["H", 1.0, 0.3333, 0.2562], ["La", 0.9936, 0.1327, 0.6652], ["La", 0.5264, 0.5359, 0.7791], ["O", 0.3803, 0.0687, 0.7938], ["O", 0.3308, 0.6782, 0.9623], ["O", 0.6272, 0.1139, 0.7448], ["O", 0.3259, 0.2079, 0.636], ["La", 0.9167, 0.9462, 0.736], ["O", 0.614, 0.3691, 0.8723], ["O", 0.1558, 0.4907, 0.8338], ["O", 0.7465, 0.9926, 0.8238], ["Al", 0.2991, 0.9466, 0.8224], ["O", 0.8716, 0.3095, 0.7167], ["O", 0.0027, 0.9819, 0.6329], ["La", 0.1015, 0.3697, 0.7354], ["O", 0.0836, 0.9862, 0.9045], ["La", 0.9539, 0.365, 0.9337], ["O", 0.2942, 0.8977, 0.6997], ["O", 0.1506, 0.2896, 0.6969], ["O", 0.4107, 0.2492, 0.6976], ["La", 0.166, 0.1266, 0.794], ["La", 0.6111, 0.9229, 0.6644], ["O", 0.4412, 0.9292, 0.8343], ["La", 0.7632, 0.3775, 0.7567], ["La", 0.0997, 0.6176, 0.869], ["La", 0.0947, 0.745, 0.7317], ["O", 0.2442, 0.0475, 0.8421], ["O", 0.4588, 0.9438, 0.6342], ["La", 0.4023, 0.0901, 0.6627], ["O", 0.1432, 0.9739, 0.7511], ["O", 0.1817, 0.8607, 0.9614], ["O", 0.9583, 0.6467, 0.6879], ["O", 0.7758, 0.2161, 0.8691], ["O", 0.7034, 0.6897, 0.6839], ["La", 0.2696, 0.3877, 0.8577], ["O", 0.8473, 0.6931, 0.6356], ["O", 0.4122, 0.6935, 0.6753], ["O", 0.715, 0.2288, 0.7984], ["O", 0.1453, 0.457, 0.8975], ["Al", 0.7633, 0.8621, 0.805], ["O", 0.4963, 0.4996, 0.9592], ["O", 0.5038, 0.0648, 0.9039], ["O", 0.3203, 0.2786, 0.905], ["O", 0.3915, 0.3604, 0.8133], ["La", 0.3177, 0.0714, 0.8886], ["Al", 0.728, 0.1377, 0.7145], ["O", 0.4549, 0.5719, 0.8783], ["La", 0.5639, 0.3721, 0.9309], ["O", 0.7421, 0.6605, 0.9217], ["La", 0.9054, 0.6686, 0.8114], ["La", 0.4238, 0.701, 0.7256], ["O", 0.5178, 0.8104, 0.9137], ["O", 0.5374, 0.529, 0.6343], ["O", 0.1495, 0.8438, 0.6389], ["La", 0.6028, 0.9639, 0.872], ["La", 0.3551, 0.5503, 0.9259], ["O", 0.8761, 0.1511, 0.957], ["La", 0.5779, 0.9858, 0.7879], ["Al", 0.78, 0.3785, 0.8729], ["O", 0.3134, 0.5333, 0.7655], ["La", 0.195, 0.6809, 0.6664], ["O", 0.1567, 0.7751, 0.8206], ["La", 0.3523, 0.405, 0.6676], ["Al", 0.6864, 0.6756, 0.6476], ["O", 0.3608, 0.8285, 0.7605], ["La", 0.7413, 0.8751, 0.9343], ["La", 0.9785, 0.9691, 0.8596], ["O", 0.7846, 0.0201, 0.7051], ["O", 0.6731, 0.8344, 0.7719], ["La", 0.9986, 0.7423, 0.9299], ["O", 0.3614, 0.177, 0.9586], ["O", 0.1648, 0.3418, 0.6373], ["O", 0.8596, 0.7086, 0.7376], ["O", 0.0065, 0.5051, 0.6381], ["O", 0.6135, 0.9218, 0.9705], ["O", 0.1677, 0.36, 0.9581], ["La", 0.6814, 0.6321, 0.8727], ["O", 0.0732, 0.1882, 0.8359], ["O", 0.6227, 0.1315, 0.6859], ["La", 0.3994, 0.894, 0.9402], ["O", 0.8866, 0.4875, 0.9007], ["O", 0.6826, 0.8195, 0.6325], ["O", 0.2067, 0.7968, 0.9029], ["O", 0.8769, 0.4639, 0.8416], ["La", 0.9073, 0.2627, 0.8265], ["La", 0.8077, 0.376, 0.6675], ["O", 0.5128, 0.317, 0.7536], ["O", 0.187, 0.599, 0.7145], ["O", 0.9516, 0.9271, 0.9618], ["O", 0.475, 0.5154, 0.7235], ["O", 0.026, 0.1686, 0.7641], ["O", 0.6851, 0.696, 0.8213], ["O", 0.8181, 0.1497, 0.6386], ["O", 0.775, 0.9026, 0.8848], ["O", 0.9919, 0.5489, 0.9613], ["O", 0.0057, 0.5546, 0.7711], ["Al", 0.9981, 0.8439, 0.654], ["O", 0.9954, 0.9227, 0.687], ["La", 0.5519, 0.2824, 0.8207], ["La", 0.221, 0.6354, 0.7935], ["La", 0.3819, 0.0657, 0.7393], ["O", 0.6967, 0.4775, 0.7943], ["O", 0.9269, 0.7387, 0.8598], ["O", 0.6976, 0.4521, 0.7088], ["La", 0.149, 0.1493, 0.9417], ["Al", 0.5216, 0.3874, 0.7196], ["Al", 0.8037, 0.6368, 0.7032], ["O", 0.6918, 0.3262, 0.9602], ["O", 0.9425, 0.9081, 0.8039], ["O", 0.6349, 0.3022, 0.6364]]}, "definitions": "The barrier for holes is the channel's valence edge less the insulator's, and that for electrons is the insulator's conduction edge less the channel's. By our own rule, the glass's valence edge passes over one filled level for every 20 anions, which in oxides usually puts it 0.2 to 0.7 eV under the highest, and with nitrogen can put it further. Its conduction edge passes over up to as many empty levels that are spread over fewer than ten atoms.", "run_times": ["r²SCAN and HSE06 on the channel's crystal (4 atoms): 11 s on 16 vCPUs (Intel Xeon).", "melt, quench and vibrations of the glass with PET-MAD, 6 runs (100 atoms): 1,351 to 2,062 s each on 4 vCPUs (AMD EPYC).", "r²SCAN relaxation of the glass in the DFT code, 6 runs (100 atoms): 191 to 629 s each on 16 vCPUs (AMD EPYC, Intel Xeon).", "levels of the glass in the DFT code, once with HSE06 and twice with dielectric-dependent PBE0, 6 runs (100 atoms): 270 to 634 s each on 16 vCPUs (AMD EPYC, Intel Xeon).", "melt and quench of the insulator on the channel with PET-MAD, 10 runs (277 atoms): 953 to 3,309 s each on 16 vCPUs (AMD EPYC, Intel Xeon).", "r²SCAN relaxation of the stack in the DFT code, 10 runs (367 atoms): 498 to 1,137 s each on 16 vCPUs (AMD EPYC, Intel Xeon)."]}